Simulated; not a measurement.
{"formula": "ZnAl3", "space_group": "R-3m", "property": "electron–phonon coupling and superconductivity", "method": {"name": "Harmonic phonons and their coupling to the electrons by linear response in r²SCAN, without spin–orbit coupling, and then the isotropic Eliashberg equations, with an assumed μ* of 0.13, the conventional value (arXiv:cond-mat/9604124), which we take at the phonons' root mean square energy", "program": "dft", "known_error": "In our tests on 39 superconductors it gave 0.3 to 5.5 times the measured transition temperature, and typically 1.3 times, on 20 its λ was typically 1.5 times the value inferred from experiment, and a few metals that hardly superconduct, or don't, got transitions of up to 12 K."}, "notes": ["The mesh of phonons stands for a supercell 12 Å wide. The electrons' smearing of 0.4 eV, with which the phonons were calculated, can hide a weak charge-density wave. For the sums over the Fermi surface, the phonons and their coupling were interpolated onto a much denser mesh.", "Our own script gets the gap at 0 K, which is Δ and not 2Δ, from the isotropic transition by Mitrović's fit, the coherence length from that gap, and the penetration depth from λ and the plasma energy, as means over directions for a crystal without defects."], "caution": "Some of these results are doubtful; see the notes after them.", "values": {"electron_phonon_coupling_lambda": 0.44, "lambda_by_the_element_that_moves": {"Zn": 0.12, "Al": 0.32}, "three_lowest_branches_share_of_lambda_percent": 28, "most_strongly_coupled_share_of_the_zone_that_gives_half_of_lambda_percent": 43, "superconducting_temperature_K": 0.72, "superconducting_temperature_at_other_mu_star_K": {"0.10": 1.5, "0.16": 0.29}, "superconducting_temperature_anisotropic_K": 0.75, "superconducting_temperature_by_mcmillans_formula_K": 0.88, "superconducting_temperature_by_allen_and_dynes_formula_K": 0.89, "superconducting_gap_meV": 0.11, "london_penetration_depth_nm": 22, "coherence_length_nm": 1900, "sommerfeld_coefficient_with_phonon_enhancement_mJ_per_K2_per_mol_of_formula_units": 4.6, "states_of_both_spins_at_fermi_level_per_eV_per_atom": 0.34, "plasma_energy_eV": 10.7, "root_mean_square_fermi_speed_1e6_m_per_s": 1.43, "coupling_weighted_logarithmic_mean_phonon_energy_meV": 22, "coupling_weighted_root_mean_square_phonon_energy_meV": 27, "lambda_times_mean_square_phonon_energy_meV2": 320, "phonon_energy_below_which_half_of_lambda_lies_meV": 26, "highest_phonon_energy_meV": 42}, "structure": {"cell": {"a": 2.808, "c": 27.419}, "sites": [["Zn", "3a", 0, 0, 0], ["Al", "3b", 0, 0, 0.5], ["Al", "6c", 0, 0, 0.2515]], "relaxed_in": "r²SCAN", "starting_structure": "a calculated one from the Alexandria database"}, "ground_state": {"method": "r²SCAN", "program": "dft", "energy_above_hull_meV_per_atom": 19, "magnetic_order": "none"}, "notes_on_the_results": {"notes": ["The anisotropic transition temperature is from equations that let the gap vary over the Fermi surface, and follow the density of states away from the Fermi level. At a quarter of that temperature, the middle 90% of the states at the Fermi level have gaps of 0.098 to 0.128 meV, a spread of 27% of their mean. With a transition under 1 K, that spread is unsure, and isn't among the values.", "With an eighth of the points on the mesh for the Fermi surface, λ comes out within 1%, and the transition within 0.1 K. The full mesh's density of states is within 3% of the converged one. The phonons' own mesh wasn't refined. The phonons were calculated directly at none of the wavevectors that would double the primitive cell, so an instability there could be missed."]}, "run_times": {"this_property": ["r²SCAN single point (4 atoms, 128 k-points): 4 s on 4 vCPUs (Intel Xeon).", "r²SCAN relaxation (4 atoms, 675 k-points, 7 steps): 10 s on 4 vCPUs (Intel Xeon).", "r²SCAN relaxation (4 atoms, 3,456 k-points, 4 steps): 5 s on 16 vCPUs (Intel Xeon).", "r²SCAN DFPT electron–phonon coupling with its ground state, Boltzmann resistivity and Eliashberg equations (4 atoms, 675 k-points, 25-point q-mesh, 12,800-point fine k- and q-mesh): 53 min on 16 vCPUs (Intel Xeon).", "Together these used 14 vCPU-hours."]}}